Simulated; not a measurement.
{"material": "amorphous Si₀.₆Ti₀.₄O₂ on Ge", "family": "amorphous insulators on silicon, germanium and other cubic channels", "design": {"channel": "Ge", "host": "Si", "guest": "Ti", "share": 0.4, "nitrogen": 0}, "what": "one cell of amorphous Si₀.₆Ti₀.₄O₂", "formula": "Ti15O74Si22", "method": "Quenched from the melt with the learned potential PET-MAD, which also gave the vibrations, and relaxed with its cell in r²SCAN (our DFT code). The gap with vibrations is from one snapshot, so its difference from the gap at rest is noisy. A gap is at Γ. It passes over one filled level for every 20 anions, and up to as many empty ones that are spread over fewer than ten atoms. The optical permittivity is from r²SCAN in VASP.", "check_against_measurements": {"summary": "This method failed its check, against internal photoemission from one group on 12 channels and photoemission from seven groups on silicon. Between channels, a change in the insulator's conduction edge over the channel's valence edge was 0.68 eV off (root mean square), where 0.5 was allowed and predicting no change gives 0.70. A change of insulator was 0.69 eV off for electrons, against 0.64, and 0.87 for holes, against 0.92. Without silica, both were about twice as far off as predicting no change. Against internal photoemission, the conduction edges of insulators other than silica lay 0.5 eV too low on silicon, on average, and 0.5 eV too high on germanium. Barriers for holes were 0.7 eV too high on average, and Al₂O₃'s and HfO₂'s on silicon 0.9 to 2.3 eV too high. Nine of the alloy channels weren't compared, SiGe among them. The channel's gap, which the barrier for electrons subtracts, is unchecked, as are the density, the permittivity and the bonds.", "properties": {}}, "caveats": ["By our own rule, a cell is partly crystallised if its cations' strongest Bragg peak is over half a perfect crystal's. Glassy ones have 0.15 to 0.4 of it, and some lie between.", "The hybrid's gaps of these glasses can miss those of real films by about 2 eV either way. Silica's is 9.9 eV against a measured 8.9 (Afanas'ev and Stesmans, 2000)."], "quench_ps": 13.8, "partly_crystallised": false, "density_g_cm3": 2.392, "optical_permittivity_zz": 2.642, "gap_ev": {"r2scan": 3.897, "hse06": 5.168, "dielectric_dependent_pbe0": 7.26, "dielectric_dependent_pbe0_with_vibrations": 7.096}, "cations": {"Si": {"anions_around": 4.0, "median_bond_angstrom": 1.624}, "Ti": {"anions_around": 4.6, "median_bond_angstrom": 1.829}}, "largest_force_left_ev_angstrom": 0.023, "structure_from_learned_potential": {"lattice_angstrom": [[12.056, 0.0, 0.0], [0.0, 12.056, 0.0], [0.0, 0.0, 12.056]], "sites_fractional": [["Ti", 0.4594, 0.1798, 0.2387], ["O", 0.9085, 0.0752, 0.0093], ["O", 0.7224, 0.841, 0.4256], ["Ti", 0.9618, 0.4465, 0.8389], ["Si", 0.8932, 0.2116, 0.7442], ["Ti", 0.5718, 0.8194, 0.446], ["O", 0.1336, 0.4708, 0.1618], ["Si", 0.1307, 0.8242, 0.2731], ["Si", 0.5277, 0.6267, 0.2471], ["O", 0.3035, 0.2377, 0.4476], ["Si", 0.8683, 0.368, 0.3087], ["O", 0.0641, 0.9136, 0.3474], ["O", 0.3696, 0.7392, 0.6459], ["Si", 0.0224, 0.1924, 0.3575], ["Si", 0.196, 0.4783, 0.5232], ["Si", 0.4937, 0.7612, 0.6894], ["O", 0.8012, 0.9243, 0.9059], ["O", 0.0021, 0.1224, 0.2447], ["Si", 0.0966, 0.98, 0.4592], ["O", 0.5621, 0.644, 0.693], ["O", 0.6897, 0.1072, 0.9802], ["O", 0.9857, 0.463, 0.987], ["O", 0.4015, 0.625, 0.1956], ["Ti", 0.9407, 0.1733, 0.1191], ["O", 0.2168, 0.6953, 0.074], ["O", 0.9151, 0.3411, 0.1796], ["Si", 0.118, 0.1206, 0.7288], ["O", 0.9053, 0.6967, 0.4884], ["O", 0.3773, 0.4022, 0.8109], ["O", 0.2103, 0.1495, 0.6354], ["O", 0.4747, 0.9252, 0.4039], ["O", 0.9365, 0.4864, 0.3225], ["O", 0.7373, 0.3835, 0.3233], ["O", 0.4783, 0.8282, 0.8053], ["Ti", 0.7727, 0.6834, 0.1667], ["Ti", 0.2566, 0.4112, 0.1181], ["O", 0.8047, 0.2835, 0.6714], ["O", 0.842, 0.6866, 0.9018], ["O", 0.1163, 0.8642, 0.1456], ["O", 0.5611, 0.4999, 0.2742], ["Si", 0.2791, 0.2507, 0.581], ["O", 0.5836, 0.1022, 0.2226], ["O", 0.199, 0.3611, 0.5907], ["O", 0.2522, 0.4467, 0.4033], ["Ti", 0.2606, 0.4771, 0.8683], ["Ti", 0.8887, 0.8149, 0.9611], ["O", 0.524, 0.2931, 0.3221], ["O", 0.4342, 0.1775, 0.8669], ["O", 0.2357, 0.337, 0.9871], ["O", 0.2505, 0.8663, 0.9499], ["Si", 0.1742, 0.2131, 0.9675], ["O", 0.46, 0.1948, 0.0823], ["O", 0.5255, 0.7057, 0.3557], ["Si", 0.2488, 0.3199, 0.3561], ["O", 0.2835, 0.6176, 0.8098], ["O", 0.2684, 0.1251, 0.0066], ["Ti", 0.3346, 0.9552, 0.3619], ["O", 0.1228, 0.2795, 0.3373], ["O", 0.8239, 0.1175, 0.8091], ["O", 0.633, 0.3298, 0.1401], ["O", 0.2637, 0.836, 0.2982], ["O", 0.3993, 0.2583, 0.6391], ["O", 0.5545, 0.8329, 0.5944], ["Si", 0.1559, 0.8094, 0.0289], ["O", 0.2316, 0.9833, 0.4684], ["O", 0.0429, 0.8012, 0.959], ["O", 0.8037, 0.4449, 0.8182], ["O", 0.9153, 0.2699, 0.3868], ["O", 0.621, 0.6727, 0.1601], ["Si", 0.7277, 0.3823, 0.7269], ["Ti", 0.4008, 0.8591, 0.9316], ["Si", 0.8024, 0.0567, 0.9262], ["Ti", 0.9934, 0.6119, 0.3967], ["O", 0.4238, 0.7342, 0.0123], ["O", 0.1191, 0.989, 0.759], ["Si", 0.8834, 0.6777, 0.7719], ["Ti", 0.9759, 0.4754, 0.1297], ["O", 0.9567, 0.2971, 0.8255], ["Si", 0.3435, 0.6498, 0.0774], ["O", 0.8621, 0.5721, 0.1259], ["Si", 0.6139, 0.3768, 0.2651], ["O", 0.9399, 0.8005, 0.7537], ["O", 0.3102, 0.3208, 0.2339], ["O", 0.7759, 0.6719, 0.6951], ["Si", 0.4019, 0.1216, 0.9845], ["O", 0.8047, 0.6754, 0.3134], ["O", 0.0699, 0.2227, 0.0475], ["Si", 0.7818, 0.7208, 0.4384], ["O", 0.0398, 0.9144, 0.5606], ["O", 0.2621, 0.5671, 0.5955], ["O", 0.6111, 0.3282, 0.7698], ["O", 0.4422, 0.9926, 0.986], ["O", 0.3535, 0.0789, 0.2792], ["O", 0.0773, 0.5355, 0.4936], ["O", 0.8349, 0.8024, 0.1018], ["Ti", 0.6586, 0.1782, 0.1121], ["O", 0.1599, 0.748, 0.6822], ["O", 0.3251, 0.5226, 0.027], ["O", 0.9958, 0.152, 0.6802], ["Si", 0.6779, 0.6066, 0.6343], ["Ti", 0.4648, 0.2901, 0.7715], ["Si", 0.2656, 0.6662, 0.6858], ["O", 0.1312, 0.4449, 0.819], ["O", 0.0777, 0.7017, 0.3064], ["O", 0.1517, 0.1899, 0.8387], ["O", 0.7937, 0.1732, 0.1657], ["O", 0.9685, 0.5775, 0.7544], ["O", 0.6919, 0.474, 0.633], ["O", 0.6862, 0.6502, 0.5054], ["O", 0.0487, 0.1052, 0.4539], ["Ti", 0.0656, 0.8618, 0.6967]]}, "structure_after_r2scan": {"lattice_angstrom": [[11.751, 0.026, 0.177], [0.026, 12.038, 0.099], [0.177, 0.099, 12.371]], "sites_fractional": [["Ti", 0.4546, 0.1778, 0.2347], ["O", 0.9115, 0.0711, 0.0112], ["O", 0.7198, 0.8377, 0.4146], ["Ti", 0.9649, 0.4507, 0.844], ["Si", 0.9022, 0.2166, 0.7485], ["Ti", 0.5669, 0.8138, 0.4467], ["O", 0.1395, 0.4641, 0.1559], ["Si", 0.1276, 0.8212, 0.2752], ["Si", 0.5188, 0.6213, 0.2579], ["O", 0.3086, 0.2401, 0.446], ["Si", 0.867, 0.3644, 0.303], ["O", 0.0568, 0.9039, 0.3544], ["O", 0.3701, 0.7362, 0.6324], ["Si", 0.0244, 0.19, 0.3507], ["Si", 0.1916, 0.4772, 0.5195], ["Si", 0.4898, 0.7643, 0.6853], ["O", 0.7944, 0.9279, 0.9121], ["O", 0.0136, 0.124, 0.2381], ["Si", 0.0896, 0.9755, 0.4589], ["O", 0.5624, 0.6486, 0.697], ["O", 0.6904, 0.1169, 0.9791], ["O", 0.9833, 0.4644, 0.989], ["O", 0.3962, 0.6266, 0.1971], ["Ti", 0.9442, 0.1701, 0.117], ["O", 0.2132, 0.693, 0.0776], ["O", 0.9147, 0.3387, 0.1761], ["Si", 0.1297, 0.1228, 0.7283], ["O", 0.9112, 0.7018, 0.4871], ["O", 0.3827, 0.4062, 0.8086], ["O", 0.2234, 0.1472, 0.6326], ["O", 0.4759, 0.9227, 0.3993], ["O", 0.9393, 0.4797, 0.3151], ["O", 0.7325, 0.3821, 0.3187], ["O", 0.4636, 0.8287, 0.7976], ["Ti", 0.7744, 0.6829, 0.1783], ["Ti", 0.2668, 0.4056, 0.1125], ["O", 0.8145, 0.2893, 0.6761], ["O", 0.8298, 0.6906, 0.9038], ["O", 0.1095, 0.8628, 0.1514], ["O", 0.5443, 0.4914, 0.2818], ["Si", 0.2856, 0.2536, 0.5766], ["O", 0.5808, 0.0966, 0.2149], ["O", 0.1976, 0.3599, 0.5872], ["O", 0.2549, 0.4484, 0.4027], ["Ti", 0.267, 0.4842, 0.8686], ["Ti", 0.8782, 0.8145, 0.9673], ["O", 0.5204, 0.2804, 0.3264], ["O", 0.4344, 0.1793, 0.8659], ["O", 0.2455, 0.3352, 0.9849], ["O", 0.2459, 0.8683, 0.9581], ["Si", 0.1778, 0.2152, 0.9608], ["O", 0.4564, 0.1918, 0.0789], ["O", 0.5153, 0.6962, 0.3657], ["Si", 0.2534, 0.3226, 0.3558], ["O", 0.2847, 0.6203, 0.7996], ["O", 0.2654, 0.1212, 0.004], ["Ti", 0.3329, 0.9523, 0.3588], ["O", 0.1254, 0.2807, 0.3378], ["O", 0.834, 0.1194, 0.8133], ["O", 0.6217, 0.3285, 0.1449], ["O", 0.2636, 0.8351, 0.295], ["O", 0.4062, 0.2678, 0.6345], ["O", 0.5562, 0.8363, 0.592], ["Si", 0.1497, 0.8079, 0.037], ["O", 0.228, 0.9754, 0.4665], ["O", 0.0352, 0.7952, 0.9711], ["O", 0.8037, 0.4482, 0.8209], ["O", 0.9103, 0.263, 0.3777], ["O", 0.6208, 0.6668, 0.1767], ["Si", 0.733, 0.3868, 0.7295], ["Ti", 0.3985, 0.8593, 0.9301], ["Si", 0.8054, 0.0602, 0.9289], ["Ti", 0.9879, 0.6076, 0.3915], ["O", 0.426, 0.7356, 0.0122], ["O", 0.1259, 0.9907, 0.7585], ["Si", 0.882, 0.6842, 0.7791], ["Ti", 0.9787, 0.4732, 0.1285], ["O", 0.9617, 0.3006, 0.8295], ["Si", 0.3444, 0.6503, 0.0793], ["O", 0.8639, 0.5748, 0.1295], ["Si", 0.6053, 0.3713, 0.2688], ["O", 0.9391, 0.8081, 0.7643], ["O", 0.3168, 0.3221, 0.2342], ["O", 0.7812, 0.6773, 0.6955], ["Si", 0.4032, 0.1202, 0.9819], ["O", 0.8158, 0.6664, 0.3215], ["O", 0.0663, 0.2292, 0.0357], ["Si", 0.7857, 0.722, 0.4389], ["O", 0.0292, 0.9206, 0.565], ["O", 0.2512, 0.5684, 0.591], ["O", 0.6143, 0.3285, 0.7701], ["O", 0.446, 0.9911, 0.9809], ["O", 0.3458, 0.0777, 0.2767], ["O", 0.068, 0.5276, 0.4884], ["O", 0.8247, 0.8044, 0.1071], ["Ti", 0.6575, 0.1797, 0.111], ["O", 0.1563, 0.752, 0.6785], ["O", 0.3319, 0.5248, 0.0256], ["O", 0.0071, 0.1599, 0.6818], ["Si", 0.6818, 0.6119, 0.6385], ["Ti", 0.4659, 0.2899, 0.7673], ["Si", 0.2621, 0.6661, 0.6778], ["O", 0.136, 0.4465, 0.8248], ["O", 0.0789, 0.695, 0.3033], ["O", 0.1637, 0.1926, 0.834], ["O", 0.794, 0.1719, 0.1653], ["O", 0.9733, 0.5859, 0.7663], ["O", 0.6991, 0.4794, 0.6377], ["O", 0.6885, 0.6542, 0.5112], ["O", 0.045, 0.1018, 0.4462], ["Ti", 0.0639, 0.8687, 0.6967]]}, "run_times": ["r²SCAN and HSE06 on the channel's crystal in our DFT code (8 atoms): 44 s on 16 vCPUs (Intel Xeon).", "melt, quench and vibrations of the glass with PET-MAD, 6 runs (111 atoms): 844 to 1,694 s each on 4 vCPUs (AMD EPYC, Intel Xeon).", "r²SCAN relaxation of the glass in our DFT code, 6 runs (111 atoms): 128 to 650 s each on 16 vCPUs (AMD EPYC).", "levels of the glass in our DFT code, once with HSE06 and twice with dielectric-dependent PBE0, 6 runs (111 atoms): 292 to 588 s each on 16 vCPUs (AMD EPYC, Intel Xeon).", "melt and quench of the insulator on the channel with PET-MAD, 10 runs (239 atoms): 868 to 1,263 s each on 16 vCPUs (AMD EPYC).", "r²SCAN relaxation of the stack in our DFT code, 10 runs (239 atoms): 219 to 522 s each on 16 vCPUs (AMD EPYC, Intel Xeon)."]}